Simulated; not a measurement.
{"formula": "Ca2InNbO6", "space_group": "P2_1/c", "property": "the electronic and static permittivities, Born charges and optical vibrations at Γ", "method": {"name": "the dielectric response, starting from the crystal as relaxed in revPBE+D3", "program": "our DFT code", "run_in": "revPBE+D3", "as_run": ["Our DFT code calculated the response to a field and the vibrations at Γ by perturbation theory in revPBE+D3, for the relaxed crystal."], "by_quantity": ["birefringence: revPBE+D3, of the electrons alone, at long wavelengths; in size", "refractive index: revPBE+D3, of the electrons alone, at long wavelengths"], "in_general": "Perturbation theory gives the electronic permittivity and, except in most magnets, the Born charges. Where it can't take the ground state's functional, another stands in. Harmonic vibrations give the ions' part. Against measurements, r²SCAN's electronic permittivity was typically 5% off (HSE06's 2%), at worst 31% high or 66% low, and the top frequency 3%. Across 120 crystals, r²SCAN's static permittivity was typically 4% off below 20, and 21% above. Our DFT code gives the electrons' response and force constants. A repeat uses VASP. Our own scripts take slopes where runs give only forces or Berry phases, impose symmetry and sum rules, find the modes, and apply Gonze and Lee's formulas."}, "notes": ["Our DFT code calculated the response to a field and the vibrations at Γ by perturbation theory in revPBE+D3, for the relaxed crystal."], "structure": {"cell": {"a": 5.518, "b": 5.737, "c": 9.678, "beta": 124.93}, "sites": [["Ca", "4e", 0.2615, -0.0557, 0.7473], ["In", "2a", 0, 0, 0], ["Nb", "2d", 0.5, 0, 0.5], ["O", "4e", 0.1527, -0.0418, 0.2613], ["O", "4e", 0.2585, 0.1876, 0.5523], ["O", "4e", 0.3783, 0.711, 0.561]], "relaxed_in": "revPBE+D3", "starting_structure": "a measured one from the Crystallography Open Database"}, "values": {"electronic_permittivity": 4.76, "static_permittivity": 29.1, "refractive_index": 2.181, "birefringence": 0.033, "lowest_optical_vibration_at_Γ_in_cm⁻¹": 92, "highest_vibration_at_Γ_without_the_longitudinal_shift_in_cm⁻¹": 753, "highest_vibration_at_Γ_with_the_longitudinal_shift_in_cm⁻¹": 753}, "notes_on_the_results": {"notes": ["Electronic permittivity ε∞, with the ions held: 4.82 along b, and from 4.68 to 4.78 in the plane of a and c, with a mean of 4.76. Well below the gap and above the vibrations, the mean gives a refractive index of 2.181, and the birefringence is 0.033.", "Born charges in e, as means over directions: Ca +2.46 (principal values +2.27, +2.41 and +2.70), In +4.01, Nb +6.75, O1 −2.61 (principal values −4.14, −2.02 and −1.67), O2 −2.60 (principal values −4.13, −1.91 and −1.76), O3 −2.63 (principal values −4.31, −1.83 and −1.75).", "Static permittivity, with the ions free and the cell held: 25.3 along b, and from 24.4 to 37.5 in the plane of a and c, with a mean of 29.1. Of the 24.3 that the ions add to the mean, 3.87 comes from the vibration at 99 cm⁻¹ (kinetic energy 39% In, 37% O and 18% Nb), 2.80 from that at 195 cm⁻¹ (47% In and 37% O) and 2.44 from that at 140 cm⁻¹ (35% Ca, 32% In and 27% O). The polar vibrations' mean frequency, weighted by what each adds and taken over inverse squares, is 163 cm⁻¹.", "Optical vibrations at Γ, without the longitudinal shift, run from 92 to 753 cm⁻¹, and number 57. The lowest one's kinetic energy is 31% Nb, 29% O, 27% In and 13% Ca, and the highest one's 100% O. With the field that a long polar wave brings, the polar vibrations reach 716 cm⁻¹ at most, so the highest frequency is still the 753 of one that isn't polar."]}, "run_times": {"this_calculation": ["Our DFT code, revPBE+D3 DFPT Γ-point phonons, permittivity and Born charges with their ground state (20 atoms, 36 k-points, 144-point k-mesh for the field's response in a reduced basis): 2.4 min on 16 vCPUs (AMD EPYC)."]}}